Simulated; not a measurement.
{"formula": "BP0.108As0.892", "space_group": "F-43m", "property": "random alloy", "of": {"alloy": "BP1-xAsx", "x": 0.892}, "method": {"name": "r²SCAN on a special quasirandom cell of 130 atoms, at 0 K and without the entropy of mixing; the gap is HSE06's without spin–orbit coupling, self-consistent on one k-point, plus what a dense mesh adds in the end members, and with degenerate band edges averaged", "program": "The DFT code, and icet 4.0 for the arrangement", "known_error": "In our tests on 14 alloys of tetrahedral semiconductors, the gap (with spin–orbit coupling, where that was calculated) was on average 0.2 eV narrower than the measured one (mostly at low temperature); outside the nitrides the bowing was on average 0.1 eV off, and usually too small; and six alloys' interaction parameters lay on average 0.03 eV from those fitted to phase diagrams, usually above."}, "notes": ["The distances are means over each shared site's 4 nearest atoms.", "Our list of phases has no other structure of this formula, so none was compared.", "Coordinates of k are in the reciprocal axes of the conventional cell."], "values": {"band_gap_eV": 1.84, "band_gap_with_spin_orbit_eV": 1.78, "gap_type": "indirect", "valence_top_at": "Γ", "conduction_bottom_at": "near k = (0.83, 0, 0)", "bowing_at_this_x_eV": 0.13, "end_members_gaps_in_this_structure_eV": {"BP": 1.96, "BAs": 1.84}, "mixing_energy_meV_per_atom": 4.2, "interaction_parameter_eV_per_shared_site": 0.088, "formation_energy_eV_per_atom": -0.14, "density_g_per_cm3": 5.0, "volume_Å3_per_atom": 13.45, "volume_above_vegards_law_percent": 0.0, "mean_nearest_neighbour_distances_Å": {"B–P": 1.99, "B–As": 2.07}}, "structure": {"cell": {"a": 4.757}, "sites": [["B", "4a", 0, 0, 0], [{"P": 0.108, "As": 0.892}, "4c", 0.25, 0.25, 0.25]], "relaxed_in": "r²SCAN", "starting_structure": "one between the relaxed BP and BAs, both begun in the structure of BP, which is a measured one from the Crystallography Open Database"}, "ground_state": {"method": "r²SCAN", "program": "dft", "energy_above_hull_meV_per_atom": 26}, "notes_on_the_results": {"notes": ["The gap with spin–orbit coupling is HSE06's, less the 0.06 eV that the coupling takes from r²SCAN's gap in this cell.", "Among measured and predicted phases the hull is of As, B6P (R-3m) and B6As (R-3m), and lies 22 meV per atom below the end members in this structure, from which the mixing energy is taken.", "The structure is the supercell's average, in BP's symmetry, and the atoms lie up to 0.10 Å from its sites. A learned potential took the relaxation's first steps, and DFT finished it.", "The formation energy is relative to α-rhombohedral B, black As (not its usual form) and black P (measured enthalpies start from red P or else from white P, which lies higher)."]}, "run_times": {"this_property": ["r²SCAN single point, 6 runs (2 atoms): from 1 s (12×12×12 k-mesh) to 6 s (520 k-points) on 4 vCPUs, summing to 18 s.", "r²SCAN relaxation, 2 runs (2 atoms, 7×7×7 k-mesh): 1 s (3 steps) and 2 s (4 steps) on 4 vCPUs.", "r²SCAN relaxation (130 atoms, 2×2×2 k-mesh, 5 steps): 6.1 min on 16 vCPUs (AMD EPYC).", "r²SCAN single point with band energies, 6 runs (2 atoms): from 1 s (7×7×7 k-mesh, bands at 97 k-points) to 3 s (65 k-points, bands at 3 k-points) on 4 vCPUs, summing to 12 s.", "r²SCAN single point with band energies (130 atoms, 1 k-point, bands at 16 k-points): 6.3 min on 16 vCPUs (AMD EPYC).", "The learned potential PET-MAD, first guess at the structure, which DFT may not use (2 atoms): 10 s on 4 vCPUs (Intel Xeon).", "The learned potential PET-MAD, relaxations of the shaken end members, with the choice of their supercell (130 atoms): 46 s on 4 vCPUs (Intel Xeon).", "HSE06 single point with band energies, 4 runs (2 atoms, bands at 3 k-points): from 4 s (65 k-points) to 7 s (8×8×8 k-mesh) on 16 vCPUs (AMD EPYC), summing to 23 s.", "icet and the learned potential PET-MAD, search for a special quasirandom structure, and its relaxation to start DFT from (130 atoms): 30 s on 4 vCPUs (Intel Xeon).", "r²SCAN+SOC single point with band energies, 2 runs (2 atoms, 65 k-points, bands at 3 k-points): 5 to 11 s each on 4 vCPUs (Intel Xeon).", "r²SCAN+SOC single point with band energies (130 atoms, 1 k-point, bands at 2 k-points): 58 min on 16 vCPUs (Intel Xeon).", "HSE06 single point with unfolded bands (130 atoms, 1 k-point, bands at 3 k-points): 22 min on 16 vCPUs (AMD EPYC).", "Together these used 25 vCPU-hours.", "Its runs, timed or not, include those on its pure end members."]}}